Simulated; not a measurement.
{"formula": "BiSbO3", "space_group": "Pnnm", "property": "shifts of the vibrations at Γ with pressure", "method": {"name": "harmonic modes at Γ, from force constants by displacements in r²SCAN+rVV10, in cells with 2% less and more volume, with the shape and atoms relaxed", "program": "The DFT code, with our own scripts for the modes and their slopes", "known_error": "In our tests on 14 insulators without moments, half of 62 measured slopes, all under 10 cm⁻¹ per GPa, were met within 0.4, and nine in ten within 1.1."}, "notes": ["A Grüneisen parameter is −d ln ν/d ln V, and a slope is that times the frequency over the bulk modulus, both at zero pressure and 0 K.", "Under 50 cm⁻¹ neither a Grüneisen parameter nor a slope counts as a value, since a small error in the forces can change them much.", "In our tests, two codes' Grüneisen parameters differed by up to 0.15 for lines above 170 cm⁻¹, and mostly by up to 0.4 for those from 90 to 150, and none under 90 was compared. For a line near 90 cm⁻¹ that pressure softens fast, they were −5.9 and −4.4.", "Polar modes are taken at their transverse frequencies.", "The vibrations are calculated without spin–orbit coupling, which can shift them with such heavy atoms.", "The remaining notes are on the crystal's structure and ground state.", "Without spin–orbit coupling, a wide gap in r²SCAN+rVV10 of an oxide of Bi is typically within about 10% of the measured edge of absorption.", "With spin–orbit coupling a gap in r²SCAN+rVV10 is usually too narrow, so it needn't be nearer the real one than the gap without."], "caution": "Some of these results are doubtful; see the notes after them.", "values": {"highest_mode_slope_cm-1_per_GPa": 5.5, "highest_mode_gruneisen_parameter": 0.21, "least_gruneisen_parameter_of_modes_from_50_cm-1": -0.3, "modes": [{"frequency_cm-1": 14, "symmetry": "B2g", "allowed_in": "Raman", "gruneisen_parameter": null, "slope_cm-1_per_GPa": null, "kinetic_energy_and_motion": "Bi 64%, Sb 19%, O 16%"}, {"frequency_cm-1": 37, "symmetry": "Au", "allowed_in": "neither Raman nor infrared", "gruneisen_parameter": null, "slope_cm-1_per_GPa": null, "kinetic_energy_and_motion": "Sb 64%, Bi 33%"}, {"frequency_cm-1": 37, "symmetry": "B2u", "allowed_in": "infrared", "gruneisen_parameter": null, "slope_cm-1_per_GPa": null, "kinetic_energy_and_motion": "Bi 61%, Sb 26%"}, {"frequency_cm-1": 40, "symmetry": "Ag", "allowed_in": "Raman", "gruneisen_parameter": null, "slope_cm-1_per_GPa": null, "kinetic_energy_and_motion": "Bi 51%, Sb 35%"}, {"frequency_cm-1": 42, "symmetry": "B1g", "allowed_in": "Raman", "gruneisen_parameter": null, "slope_cm-1_per_GPa": null, "kinetic_energy_and_motion": "Bi 56%, Sb 31%"}, {"frequency_cm-1": 43, "symmetry": "B3g", "allowed_in": "Raman", "gruneisen_parameter": null, "slope_cm-1_per_GPa": null, "kinetic_energy_and_motion": "Sb 58%, Bi 39%"}, {"frequency_cm-1": 50, "symmetry": "B3g", "allowed_in": "Raman", "gruneisen_parameter": null, "slope_cm-1_per_GPa": null, "kinetic_energy_and_motion": "Bi 48%, Sb 38%"}, {"frequency_cm-1": 59, "symmetry": "Ag", "allowed_in": "Raman", "gruneisen_parameter": 1.3, "slope_cm-1_per_GPa": 2.5, "kinetic_energy_and_motion": "Sb 55%, Bi 32%"}, {"frequency_cm-1": 60, "symmetry": "Au", "allowed_in": "neither Raman nor infrared", "gruneisen_parameter": 4.4, "slope_cm-1_per_GPa": 8.5, "kinetic_energy_and_motion": "Bi 55%, Sb 31%"}, {"frequency_cm-1": 61, "symmetry": "B1g", "allowed_in": "Raman", "gruneisen_parameter": 2.0, "slope_cm-1_per_GPa": 3.9, "kinetic_energy_and_motion": "Bi 60%, Sb 30%"}, {"frequency_cm-1": 62, "symmetry": "B2g", "allowed_in": "Raman", "gruneisen_parameter": 5.3, "slope_cm-1_per_GPa": 10.5, "kinetic_energy_and_motion": "Sb 79%"}, {"frequency_cm-1": 68, "symmetry": "B1u", "allowed_in": "infrared", "gruneisen_parameter": 5.0, "slope_cm-1_per_GPa": 10.9, "kinetic_energy_and_motion": "Sb 66%, Bi 24%"}, {"frequency_cm-1": 72, "symmetry": "B3u", "allowed_in": "infrared", "gruneisen_parameter": 1.9, "slope_cm-1_per_GPa": 4.4, "kinetic_energy_and_motion": "Sb 53%, Bi 35%"}, {"frequency_cm-1": 107, "symmetry": "Ag", "allowed_in": "Raman", "gruneisen_parameter": 0.6, "slope_cm-1_per_GPa": 1.9, "kinetic_energy_and_motion": "Bi 60%, O 32%"}, {"frequency_cm-1": 108, "symmetry": "B2u", "allowed_in": "infrared", "gruneisen_parameter": 0.0, "slope_cm-1_per_GPa": 0.1, "kinetic_energy_and_motion": "O 54%, Sb 36%"}, {"frequency_cm-1": 116, "symmetry": "B3u", "allowed_in": "infrared", "gruneisen_parameter": -0.2, "slope_cm-1_per_GPa": -0.6, "kinetic_energy_and_motion": "O 49%, Bi 42%"}, {"frequency_cm-1": 122, "symmetry": "B1g", "allowed_in": "Raman", "gruneisen_parameter": 0.8, "slope_cm-1_per_GPa": 3.0, "kinetic_energy_and_motion": "Sb 46%, O 35%, Bi 19%"}, {"frequency_cm-1": 132, "symmetry": "B3u", "allowed_in": "infrared", "gruneisen_parameter": -0.3, "slope_cm-1_per_GPa": -1.1, "kinetic_energy_and_motion": "O 72%, Bi 19%"}, {"frequency_cm-1": 161, "symmetry": "B2g", "allowed_in": "Raman", "gruneisen_parameter": 0.6, "slope_cm-1_per_GPa": 3.1, "kinetic_energy_and_motion": "O 82%, Bi 18%"}, {"frequency_cm-1": 161, "symmetry": "B2u", "allowed_in": "infrared", "gruneisen_parameter": 0.2, "slope_cm-1_per_GPa": 1.2, "kinetic_energy_and_motion": "O 66%, Sb 18%, Bi 15%"}, {"frequency_cm-1": 162, "symmetry": "B1u", "allowed_in": "infrared", "gruneisen_parameter": 0.6, "slope_cm-1_per_GPa": 2.9, "kinetic_energy_and_motion": "O 82%, Bi 18%"}, {"frequency_cm-1": 179, "symmetry": "B1g", "allowed_in": "Raman", "gruneisen_parameter": 0.41, "slope_cm-1_per_GPa": 2.4, "kinetic_energy_and_motion": "O 66%, Sb 24%"}, {"frequency_cm-1": 182, "symmetry": "B2u", "allowed_in": "infrared", "gruneisen_parameter": 0.16, "slope_cm-1_per_GPa": 0.9, "kinetic_energy_and_motion": "Sb 45%, O 30%, Bi 25%"}, {"frequency_cm-1": 182, "symmetry": "B3g", "allowed_in": "Raman", "gruneisen_parameter": 1.58, "slope_cm-1_per_GPa": 9.2, "kinetic_energy_and_motion": "O 90%; stretches Sb–O"}, {"frequency_cm-1": 186, "symmetry": "Au", "allowed_in": "neither Raman nor infrared", "gruneisen_parameter": 1.69, "slope_cm-1_per_GPa": 10.0, "kinetic_energy_and_motion": "O 91%; stretches Sb–O"}, {"frequency_cm-1": 187, "symmetry": "B3u", "allowed_in": "infrared", "gruneisen_parameter": 0.15, "slope_cm-1_per_GPa": 0.9, "kinetic_energy_and_motion": "Sb 59%, Bi 35%"}, {"frequency_cm-1": 188, "symmetry": "Ag", "allowed_in": "Raman", "gruneisen_parameter": 1.24, "slope_cm-1_per_GPa": 7.4, "kinetic_energy_and_motion": "O 86%"}, {"frequency_cm-1": 196, "symmetry": "Ag", "allowed_in": "Raman", "gruneisen_parameter": 0.46, "slope_cm-1_per_GPa": 2.9, "kinetic_energy_and_motion": "Sb 57%, Bi 36%"}, {"frequency_cm-1": 200, "symmetry": "B1g", "allowed_in": "Raman", "gruneisen_parameter": 0.72, "slope_cm-1_per_GPa": 4.6, "kinetic_energy_and_motion": "Sb 38%, O 35%, Bi 27%"}, {"frequency_cm-1": 209, "symmetry": "B3g", "allowed_in": "Raman", "gruneisen_parameter": 0.05, "slope_cm-1_per_GPa": 0.3, "kinetic_energy_and_motion": "O 92%"}, {"frequency_cm-1": 209, "symmetry": "Au", "allowed_in": "neither Raman nor infrared", "gruneisen_parameter": 0.07, "slope_cm-1_per_GPa": 0.5, "kinetic_energy_and_motion": "O 91%"}, {"frequency_cm-1": 211, "symmetry": "B2u", "allowed_in": "infrared", "gruneisen_parameter": -0.24, "slope_cm-1_per_GPa": -1.6, "kinetic_energy_and_motion": "O 60%, Bi 26%"}, {"frequency_cm-1": 213, "symmetry": "B2g", "allowed_in": "Raman", "gruneisen_parameter": 0.46, "slope_cm-1_per_GPa": 3.1, "kinetic_energy_and_motion": "O 95%"}, {"frequency_cm-1": 216, "symmetry": "B1u", "allowed_in": "infrared", "gruneisen_parameter": 0.61, "slope_cm-1_per_GPa": 4.2, "kinetic_energy_and_motion": "O 95%"}, {"frequency_cm-1": 237, "symmetry": "B1g", "allowed_in": "Raman", "gruneisen_parameter": 0.41, "slope_cm-1_per_GPa": 3.1, "kinetic_energy_and_motion": "O 76%, Bi 21%"}, {"frequency_cm-1": 251, "symmetry": "Ag", "allowed_in": "Raman", "gruneisen_parameter": 0.0, "slope_cm-1_per_GPa": 0.0, "kinetic_energy_and_motion": "O 93%"}, {"frequency_cm-1": 260, "symmetry": "B3u", "allowed_in": "infrared", "gruneisen_parameter": 0.16, "slope_cm-1_per_GPa": 1.4, "kinetic_energy_and_motion": "O 95%"}, {"frequency_cm-1": 365, "symmetry": "Ag", "allowed_in": "Raman", "gruneisen_parameter": 0.13, "slope_cm-1_per_GPa": 1.5, "kinetic_energy_and_motion": "O 70%, Sb 23%"}, {"frequency_cm-1": 366, "symmetry": "B3u", "allowed_in": "infrared", "gruneisen_parameter": 0.12, "slope_cm-1_per_GPa": 1.4, "kinetic_energy_and_motion": "O 70%, Sb 23%"}, {"frequency_cm-1": 380, "symmetry": "B2u", "allowed_in": "infrared", "gruneisen_parameter": 0.09, "slope_cm-1_per_GPa": 1.1, "kinetic_energy_and_motion": "O 80%, Sb 15%"}, {"frequency_cm-1": 386, "symmetry": "B1g", "allowed_in": "Raman", "gruneisen_parameter": 0.11, "slope_cm-1_per_GPa": 1.4, "kinetic_energy_and_motion": "O 83%"}, {"frequency_cm-1": 503, "symmetry": "B3u", "allowed_in": "infrared", "gruneisen_parameter": -0.1, "slope_cm-1_per_GPa": -1.6, "kinetic_energy_and_motion": "O 94%"}, {"frequency_cm-1": 504, "symmetry": "Ag", "allowed_in": "Raman", "gruneisen_parameter": -0.06, "slope_cm-1_per_GPa": -0.9, "kinetic_energy_and_motion": "O 94%"}, {"frequency_cm-1": 516, "symmetry": "B1g", "allowed_in": "Raman", "gruneisen_parameter": -0.17, "slope_cm-1_per_GPa": -2.8, "kinetic_energy_and_motion": "O 95%"}, {"frequency_cm-1": 519, "symmetry": "B2u", "allowed_in": "infrared", "gruneisen_parameter": -0.21, "slope_cm-1_per_GPa": -3.4, "kinetic_energy_and_motion": "O 95%"}, {"frequency_cm-1": 552, "symmetry": "B3g", "allowed_in": "Raman", "gruneisen_parameter": 0.22, "slope_cm-1_per_GPa": 4.0, "kinetic_energy_and_motion": "O 100%; stretches Sb–O"}, {"frequency_cm-1": 553, "symmetry": "B2g", "allowed_in": "Raman", "gruneisen_parameter": 0.22, "slope_cm-1_per_GPa": 4.0, "kinetic_energy_and_motion": "O 100%; stretches Sb–O"}, {"frequency_cm-1": 554, "symmetry": "Au", "allowed_in": "neither Raman nor infrared", "gruneisen_parameter": 0.25, "slope_cm-1_per_GPa": 4.4, "kinetic_energy_and_motion": "O 100%; stretches Sb–O"}, {"frequency_cm-1": 555, "symmetry": "B1u", "allowed_in": "infrared", "gruneisen_parameter": 0.25, "slope_cm-1_per_GPa": 4.4, "kinetic_energy_and_motion": "O 100%; stretches Sb–O"}, {"frequency_cm-1": 572, "symmetry": "B3u", "allowed_in": "infrared", "gruneisen_parameter": 0.1, "slope_cm-1_per_GPa": 1.9, "kinetic_energy_and_motion": "O 95%; stretches Sb–O"}, {"frequency_cm-1": 572, "symmetry": "Ag", "allowed_in": "Raman", "gruneisen_parameter": 0.1, "slope_cm-1_per_GPa": 1.9, "kinetic_energy_and_motion": "O 96%; stretches Sb–O"}, {"frequency_cm-1": 581, "symmetry": "B2u", "allowed_in": "infrared", "gruneisen_parameter": -0.02, "slope_cm-1_per_GPa": -0.5, "kinetic_energy_and_motion": "O 94%; stretches Sb–O"}, {"frequency_cm-1": 582, "symmetry": "B1g", "allowed_in": "Raman", "gruneisen_parameter": 0.04, "slope_cm-1_per_GPa": 0.7, "kinetic_energy_and_motion": "O 95%; stretches Sb–O"}, {"frequency_cm-1": 715, "symmetry": "Ag", "allowed_in": "Raman", "gruneisen_parameter": 0.19, "slope_cm-1_per_GPa": 4.3, "kinetic_energy_and_motion": "O 95%; stretches Sb–O"}, {"frequency_cm-1": 726, "symmetry": "B3u", "allowed_in": "infrared", "gruneisen_parameter": 0.15, "slope_cm-1_per_GPa": 3.6, "kinetic_energy_and_motion": "O 94%; stretches Sb–O"}, {"frequency_cm-1": 742, "symmetry": "B2u", "allowed_in": "infrared", "gruneisen_parameter": 0.1, "slope_cm-1_per_GPa": 2.5, "kinetic_energy_and_motion": "O 94%; stretches Sb–O"}, {"frequency_cm-1": 825, "symmetry": "B1g", "allowed_in": "Raman", "gruneisen_parameter": 0.21, "slope_cm-1_per_GPa": 5.5, "kinetic_energy_and_motion": "O 93%; stretches Sb–O"}], "bulk_modulus_GPa": 31, "percent_change_of_axes_for_1_percent_of_volume": {"a": 0.55, "b": 0.37, "c": 0.09}}, "structure": {"cell": {"a": 5.78, "b": 14.2, "c": 4.263}, "sites": [["Bi", "4g", 0.237, 0.0923, 0], ["Sb", "4g", 0.1883, 0.3554, 0], ["O", "4g", 0.0896, 0.2257, 0], ["O", "4g", 0.1383, 0.5984, 0], ["O", "4g", 0.4032, 0.8751, 0]], "relaxed_in": "r²SCAN+rVV10", "starting_structure": "a guess, made by putting other elements into another crystal's structure, and relaxing or resizing it with learned potentials"}, "ground_state": {"method": "r²SCAN+rVV10", "program": "dft", "energy_above_hull_meV_per_atom": 89, "magnetic_order": "none"}, "notes_on_the_results": {"notes": ["The lowest frequency is too near zero to tell whether the crystal would distort, since for such a vibration a real one under 20 cm⁻¹ can't be told from an imaginary one.", "In its harmonic spectrum, by frozen waves, a mode at Γ or on the zone's boundary is too soft, beside the calculation's noise, to be sure of its frequency or that it's real.", "The remaining notes are on the crystal's structure and ground state.", "The crystal's relaxation began in space group P2_1/c with 20 atoms in the primitive cell, and ended within 0.03 Å of the higher symmetry of space group Pnnm.", "Learned potentials relaxed some other structures of this formula and put them higher, and DFT didn't calculate them, so one may still be lower."]}, "run_times": {"this_property": ["r²SCAN+rVV10 relaxation in a fixed cell, 7 runs (20 atoms, 112 k-points): from 14 s (1 step) to 59 s (6 steps) on 16 vCPUs (AMD EPYC), summing to 4.0 min.", "r²SCAN+rVV10 finite-difference Γ-point phonons with their ground state, 3 runs (20 atoms, 24 k-points): 62 s to 2.1 min each on 16 vCPUs, summing to 5.1 min.", "Together these used 2.4 vCPU-hours."]}}